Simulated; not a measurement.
{"material": "amorphous Hf₃₆Al₃₃Si₃₁ oxide", "nominal_atomic_percent": {"Al": 11.64, "Hf": 12.7, "O": 64.73, "Si": 10.93}, "how_its_cells_were_made": "The learned potential PET-MAD-S 1.6 cooled 6 melts of about 102 atoms (starting temperature 4200 to 4500 K) at 92 to 98 K/ps, with its pressure corrected to DFT's, to 45% of their starting temperature, and then to 300 K in a few ps. VASP, in r²SCAN+rVV10 without spin, then relaxed each glass's atoms and volume at 0 K. Springs kept the hot anions from pairing. So fast a quench leaves more disorder than a real glass has, and the composition may really crystallise or unmix.", "cell": "Number 1 of 6. One cell's values scatter about the glass's.", "atoms_in_the_cell": {"Al": 12, "Hf": 13, "O": 66, "Si": 11}, "structure": {"method": "A learned potential's quench, last relaxed in r²SCAN+rVV10 by our DFT code.", "cubic_cell_side_angstrom": 10.853, "positions_angstrom": {"Al": [[1.37, 0.17, 8.09], [5.55, 4.34, 0.45], [2.41, 7.64, 4.42], [0.58, 5.95, 2.45], [4.7, 8.88, 3.21], [6.68, 8.29, 8.34], [1.69, 7.69, 7.56], [6.85, 1.66, 10.5], [4.99, 1.05, 1.98], [8.5, 8.92, 5.93], [8.83, 3.96, 6.69], [10.79, 9.84, 1.16]], "Hf": [[3.47, 2.5, 9.97], [8.85, 10.16, 9.07], [10.57, 1.88, 10.37], [4.56, 7.64, 10.84], [10.1, 1.5, 3.17], [8.72, 5.02, 1.77], [5.33, 5.88, 3.04], [4.71, 10.7, 8.54], [10.42, 6.01, 5.31], [2.41, 3.08, 2.05], [1.1, 4.14, 7.76], [9.57, 7.26, 10.44], [4.75, 5.53, 8.11]], "O": [[10.29, 10.7, 4.2], [4.96, 5.97, 0.97], [8.7, 3.18, 3.1], [0.21, 2.8, 8.72], [7.33, 7.7, 6.68], [3.57, 2.96, 5.51], [5.59, 10.54, 3.05], [8.31, 8.07, 9.07], [1.56, 9.14, 4.36], [6.73, 4.68, 1.9], [9.91, 5.47, 3.36], [4.25, 3.17, 0.92], [3.83, 9.46, 10.03], [10.79, 0.27, 9.17], [6.71, 10.06, 8.81], [10.67, 8.72, 2.5], [6.05, 2.86, 4.24], [1.66, 2.42, 0.24], [1.54, 9.99, 0.57], [7.92, 9.7, 2.22], [3.9, 1.83, 3.18], [1.68, 1.36, 6.74], [9.38, 3.49, 0.23], [8.55, 5.64, 6.09], [5.11, 6.7, 6.26], [6.65, 5.8, 4.51], [10.31, 0.73, 1.38], [9.7, 9.23, 10.8], [8.74, 3.86, 8.4], [6.43, 4.98, 7.2], [3.86, 9.05, 1.62], [8.19, 2.74, 5.68], [10.52, 6.06, 0.95], [1.17, 6.49, 4.06], [4.52, 9.14, 4.92], [4.6, 4.36, 9.66], [0.77, 6.26, 6.94], [2.86, 7.63, 6.15], [8.32, 7.14, 1.5], [1.61, 9.38, 7.72], [3.7, 0.68, 0.84], [7.88, 1.02, 3.73], [3.04, 3.29, 7.88], [8.45, 1.16, 9.94], [6.34, 8.56, 0.35], [2.92, 6.7, 8.56], [10.57, 4.11, 6.2], [8.29, 5.61, 10.4], [1.53, 4.85, 9.59], [1.79, 4.84, 1.99], [4.06, 4.36, 3.45], [4.38, 0.96, 6.93], [6.14, 7.87, 2.79], [0.94, 2.37, 3.19], [2.6, 7.01, 0.26], [5.61, 7.0, 9.12], [7.4, 9.58, 4.8], [6.49, 1.44, 1.3], [6.9, 3.47, 10.33], [4.95, 8.91, 7.51], [5.3, 1.48, 9.61], [0.52, 7.26, 9.39], [3.81, 7.22, 3.46], [9.1, 9.94, 7.17], [9.92, 8.16, 5.06], [2.81, 0.8, 9.04]], "Si": [[7.19, 10.42, 3.48], [4.46, 2.98, 4.18], [6.87, 6.15, 6.09], [0.0, 9.19, 4.04], [3.16, 1.99, 6.75], [1.84, 6.41, 9.86], [7.24, 8.32, 1.66], [4.41, 8.19, 6.17], [3.11, 10.06, 0.55], [7.63, 2.58, 4.2], [8.35, 4.09, 9.9]]}}, "density": {"method": "The volume that VASP's r²SCAN+rVV10 gave after the learned potential's quench.", "known_error": "It was 4% from the measured density (root mean square) in 45 oxide glasses and dense films.", "g_per_cm3": 5.21}, "thermal_conductivity": {"method": "Calculated by the harmonic theory of Allen and Feldman, in r²SCAN+rVV10 without spin, by our plane-wave PAW DFT code. That relaxed the cell's atoms again at its volume, to 0.003 eV/Å, and found its force constants by perturbation theory, at 500 eV and Γ. They were interpolated to 4×4×4 wavevectors, with the long-ranged forces of the Born charges. A mode's diffusivity sums its couplings to the others by the heat flux, and we gave that sum's delta function a Gaussian's standard deviation of 1.3 meV, which is four spacings of the lower half of the modes. The modes have Bose–Einstein statistics, and the structure is frozen at every temperature. Anharmonicity, the long free paths of sound waves, any electrons' heat and a film's interfaces are left out.", "known_error": "It usually reads low, and it failed its check on films. For about 55 bulk oxide glasses at room temperature, it gave a median 0.8 of the measured value, and 0.65 to 1.1 for eight in ten. About a quarter of those were measured as diffusivities, which we multiplied by our own heat capacities. For 19 oxide and nitride films the median was 0.8 too, but that range was 0.5 to 1.6, and it predicted the changes between one laboratory's films no better than assuming none. In–Zn and In–Ga–Zn oxides read 0.45 to 0.75, and no oxide of Hf or Zr could be checked. Other temperatures are nearly unchecked, and the cold values can be much lower still, as Si₃N₄'s was at 100 K.", "at_300_k_w_per_m_k": 0.757, "along_x_y_and_z_at_300_k_w_per_m_k": [0.797, 0.71, 0.765], "by_temperature_w_per_m_k": {"100 K": 0.351, "150 K": 0.499, "200 K": 0.611, "250 K": 0.695, "300 K": 0.757, "400 K": 0.84, "500 K": 0.89, "600 K": 0.92}}, "dielectric_response": {"method": "Perturbation theory in r²SCAN+rVV10 by our DFT code, on a shifted 2×2×2 mesh, with the ions' part from the harmonic modes at Γ. One soft mode can dominate that part in a cell.", "known_error": "These weren't themselves checked against measurements. In 356 oxide cells both constants were a median 2% above those of a method in VASP, whose static constant erred by about 25% against measured oxides. That one was 1.6 to 1.8 times too high for five of nine films with much La or Zr, and only 0.4 to 0.6 of the four highest measured constants, those of Nb₂O₅, SrTa₂O₆, LaLuO₃ and a bismuth borate.", "electronic_dielectric_constant": 3.13, "static_dielectric_constant": 10.1, "mean_born_charges_e": {"Al": 2.91, "Hf": 4.63, "O": -2.0, "Si": 3.36}}, "run_times": ["r²SCAN+rVV10 relaxation, perturbation theory with a field and Allen–Feldman sums in our DFT code (102 atoms): 535 s on 16 vCPUs (AMD EPYC)."]}